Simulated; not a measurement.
{"formula": "Ca2Si", "space_group": "Pnma", "property": "point defect", "of": {"defect": "N on Si's site"}, "method": {"name": "r²SCAN supercell at one k-point, searched from several starting structures in PBEsol, corrected for its size, and set against HSE06's band edges", "program": "VASP 6.6.1, with our DFT code for the band edges and the permittivity, our DFT code for the search for higher spins, and pydefect 0.10.1 for the correction", "known_error": "Twenty donors' levels were 0.15 eV from measured ones on average, but the seven deeper than 0.1 eV were 0.4 off and the worst 1.4; formation energies were 0.5 eV off for Schottky and Frenkel pairs, nearly all in halides, and a like calculation of neutral oxygen vacancies was 0.8 eV off."}, "notes": ["Charges from +1 to −3 were calculated, in a supercell of 48 atoms whose images lie 11.8 Å apart. There, at one mean-value k-point, away from Γ, VASP relaxed 19 defect structures with PBEsol, and then, with r²SCAN, the best at each charge that the defect held. A relaxation stops, often at its first step in the second functional, once it is predicted to gain under 4 meV more in the first or 8 meV in the second, and that gain is counted. One that runs out of steps may have up to 50 meV left. The size correction (after Kumagai and Oba) uses a static permittivity of 23 to 27 by axis, from our DFT code's perturbation theory with r²SCAN. That functional gives this crystal a direct gap of only 0.54 eV, so the permittivity is a rough one, from a coarse k-mesh that avoids the points of high symmetry.", "N₂ is taken as no richer than at 1000 K and 1 bar, and all else is at 0 K."], "caution": "Some of these results are doubtful; see the notes after them.", "structure": {"cell": {"a": 7.619, "b": 4.815, "c": 9.007}, "sites": [["Ca", "4c", 0.0194, 0.25, 0.1776], ["Ca", "4c", 0.1537, 0.25, 0.5751], ["Si", "4c", 0.2534, 0.25, 0.8958]], "relaxed_in": "r²SCAN", "starting_structure": "a calculated one from the Materials Project"}, "values": {"host_band_gap_eV": 0.71, "stable_charges": [1, 0], "transition_levels": [{"charges": "+1/0", "above_valence_band_eV": 0.18, "below_conduction_band_eV": 0.53}], "formation_energy_with_fermi_level_at_valence_band_top_eV": {"+1": 1.11, "0": 1.29, "-1": 2.44, "-2": 3.52}, "formation_energy_with_fermi_level_in_mid_gap_eV": 1.29, "growth_for_these_energies": {"favours_the_defect": "most", "chemical_potentials_from_elements_at_0_K_eV": {"N": -2.35, "Si": -1.29}, "in_equilibrium_with": ["solid Ca₂N from the Materials Project"]}, "unpaired_electrons": {"+1": 0, "0": 1}, "capture_of_a_carrier": {"charge_before": 1, "captures": "electron", "zero_phonon_line_eV": 0.53, "relaxation_energy_eV": null, "mean_phonon_energy_meV": null, "huang_rhys_factor": null, "classical_barrier_to_nonradiative_capture_eV": null, "emission_peak_if_radiative_eV": null, "emission_width_at_300_K_eV": null}}, "ground_state": {"method": "r²SCAN", "program": "our DFT code", "energy_above_hull_meV_per_atom": 0, "magnetic_order": "none"}, "notes_on_the_results": {"notes": ["Aligned by the mean electrostatic potential, HSE06's valence-band top lies 0.10 eV below r²SCAN's, and its conduction-band bottom 0.07 eV above r²SCAN's, whose gap is 0.54 eV with the supercell's settings. Unless it is said below, a deep level stays put while those edges move, so its depth changes by that edge's shift.", "No negative state was found to be stable in the gap (though the crossing (0/−1) lies only 0.44 eV inside the conduction band).", "At a charge of +1, it has 5 Ca at 2.43 to 2.74 Å, where Si had 9 Ca at 2.98 to 3.56 Å (of which 4 Ca are now 3.92 to 4.15 Å away), and lies 0.6 Å off the site, and one Ca atom has moved 0.9 Å towards the defect's site. At a charge of 0, with one unpaired electron and 40% of the atoms' spin on one N and one Ca, it has 5 Ca at 2.29 to 2.35 Å, where Si had 9 Ca at 2.98 to 3.56 Å (of which 5 Ca are now 4.67 to 4.84 Å away), and lies 1.9 Å off the site.", "Where a closed shell's last filled and first empty orbitals lay close in energy and were at least partly localised, our DFT code relaxed it in r²SCAN both without spin and as a triplet. For the charge of −1, where they lay 0.34 eV apart, the triplet was then relaxed in VASP too, and there it lies 0.31 eV lower than the closed shell, and so takes its place. No state with opposed spins and no net moment was sought.", "At a charge of +1 the defect can capture an electron from the conduction-band bottom, which frees 0.53 eV. The energy that the atoms then give to phonons is uncertain, since before they move the captured carrier may lie partly in a band, so it isn't given, and nor is what follows from it. Any error in HSE06's gap passes into these energies.", "With the Fermi level at the valence-band top, the formation energy is 5.19 eV at a charge of −3. By these runs that charge is never stable, and in a larger cell the defect may not keep it.", "At a charge of −2, where it isn't stable, the last carriers may be the band's own, which only so small a cell holds near the defect. Only the nearest neighbours are listed, so longer bonds may be left out.", "The remaining notes are on the crystal's structure and ground state.", "At its size, the gap in r²SCAN is typically 20 to 40% too narrow, by our tests, and can be under half the real one."]}, "run_times": {"this_property": ["Our DFT code, r²SCAN single point (12 atoms, 45 k-points): 7 s on 4 vCPUs (AMD EPYC).", "Our DFT code, HSE06 single point with band energies (12 atoms, 54 k-points, bands at 2 k-points): 88 s on 16 vCPUs (AMD EPYC).", "Our DFT code, r²SCAN single point with band energies (12 atoms, 72 k-points, bands at 4 k-points): 14 s on 4 vCPUs (AMD EPYC).", "Our DFT code, r²SCAN DFPT permittivity and Born charges with their ground state (12 atoms, 45 k-points): 2.3 min on 16 vCPUs (AMD EPYC).", "Our DFT code, r²SCAN DFPT Γ-point phonons with their ground state (12 atoms, 45 k-points): 6.8 min on 16 vCPUs (AMD EPYC).", "pydefect, finite-size charge corrections, 24 runs: 2 to 4 s each on 4 vCPUs, summing to 62 s.", "Our DFT code, r²SCAN relaxation of a supercell's atoms, to compare its spins, 2 runs (48 atoms, 1 k-point): 88 s (3 steps) and 5.7 min (spin-polarised, 5 steps) on 4 vCPUs (Intel Xeon).", "Its runs, timed or not, include those on the perfect crystal, and any on an element, but not those behind its hull of competing phases."]}}